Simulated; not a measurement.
{"material": "amorphous Hf₈₆La₁₄ oxide", "nominal_atomic_percent": {"Hf": 29.35, "La": 4.78, "O": 65.87}, "how_its_cells_were_made": "The learned potential PET-MAD-S 1.6 cooled 6 melts of about 99 atoms (starting temperature 4300 to 4500 K) at 95 to 98 K/ps, with its pressure corrected to DFT's, to 45% of their starting temperature, and then to 300 K in a few ps. VASP, in r²SCAN+rVV10 without spin, then relaxed each glass's atoms and volume at 0 K. Springs kept the hot anions from pairing. So fast a quench leaves more disorder than a real glass has, and the composition may really crystallise or unmix.", "cell": "Number 3 of 6. One cell's values scatter about the glass's.", "atoms_in_the_cell": {"Hf": 30, "La": 4, "O": 66}, "structure": {"method": "A learned potential's quench, last relaxed in r²SCAN+rVV10 by our DFT code.", "cubic_cell_side_angstrom": 10.913, "positions_angstrom": {"Hf": [[3.32, 3.33, 4.46], [1.67, 9.05, 9.25], [9.71, 6.0, 1.69], [5.9, 4.63, 2.11], [5.06, 10.84, 3.37], [2.68, 9.13, 5.14], [0.63, 0.66, 5.83], [7.21, 9.08, 9.35], [3.03, 2.87, 1.16], [1.55, 1.25, 9.61], [10.87, 6.38, 9.45], [0.33, 6.42, 5.24], [5.98, 2.01, 5.9], [0.86, 3.74, 7.29], [9.1, 1.04, 7.76], [9.93, 8.83, 7.34], [3.28, 6.75, 7.58], [10.13, 3.26, 10.83], [0.27, 3.4, 3.82], [4.47, 10.68, 10.63], [7.13, 5.22, 10.06], [1.92, 5.94, 1.95], [7.22, 9.03, 1.91], [7.0, 2.04, 0.55], [4.48, 7.32, 0.04], [6.15, 5.22, 6.33], [4.13, 10.55, 7.38], [9.79, 10.72, 10.89], [8.12, 4.79, 4.19], [10.15, 8.77, 3.43]], "La": [[8.53, 1.01, 3.47], [4.19, 3.51, 8.72], [1.56, 0.13, 2.36], [6.79, 8.48, 5.41]], "O": [[10.51, 8.38, 9.37], [4.63, 3.8, 5.99], [2.9, 8.76, 7.52], [7.21, 3.55, 5.57], [8.25, 9.49, 0.2], [9.22, 3.15, 3.91], [9.21, 5.54, 10.6], [0.08, 4.25, 9.16], [7.75, 6.21, 5.69], [4.37, 1.65, 4.39], [4.99, 6.83, 6.5], [6.17, 0.71, 10.28], [7.97, 5.02, 2.12], [4.34, 6.24, 9.26], [8.28, 9.49, 3.72], [2.5, 4.92, 7.38], [0.5, 6.52, 0.57], [6.38, 4.62, 8.26], [8.87, 10.39, 8.98], [7.35, 1.53, 7.29], [0.58, 10.23, 7.8], [2.51, 0.03, 6.09], [7.26, 7.13, 9.5], [10.01, 8.09, 5.36], [2.53, 4.61, 0.51], [4.67, 9.65, 5.62], [3.48, 1.88, 10.34], [1.11, 2.19, 0.44], [10.28, 10.23, 1.99], [10.72, 4.09, 1.75], [9.87, 5.73, 3.77], [5.74, 8.95, 0.29], [3.22, 8.92, 10.67], [10.55, 2.12, 6.92], [10.84, 4.52, 5.69], [10.33, 1.53, 9.55], [0.67, 7.34, 3.07], [6.04, 6.14, 0.71], [3.24, 9.81, 3.38], [8.16, 3.3, 10.28], [0.03, 1.31, 3.98], [6.59, 0.46, 4.75], [6.7, 2.75, 2.41], [1.85, 7.03, 9.17], [5.75, 8.87, 3.23], [8.87, 7.74, 2.08], [0.91, 10.43, 10.69], [6.08, 5.3, 3.97], [4.73, 1.51, 7.42], [3.56, 6.89, 1.73], [2.98, 10.79, 9.08], [4.08, 3.91, 2.62], [1.78, 4.94, 3.79], [2.08, 2.39, 8.13], [5.69, 3.65, 0.08], [0.83, 9.83, 4.47], [5.41, 9.67, 8.66], [2.04, 2.43, 2.88], [2.16, 7.21, 5.6], [9.59, 10.72, 6.22], [7.95, 8.68, 7.44], [6.73, 0.11, 2.01], [1.68, 2.69, 5.45], [4.04, 0.6, 1.57], [10.72, 6.75, 7.36], [9.04, 1.49, 0.91]]}}, "density": {"method": "The volume that VASP's r²SCAN+rVV10 gave after the learned potential's quench.", "known_error": "It was 4% from the measured density (root mean square) in 45 oxide glasses and dense films.", "g_per_cm3": 8.9}, "thermal_conductivity": {"method": "Calculated by the harmonic theory of Allen and Feldman, in r²SCAN+rVV10 without spin, by our plane-wave PAW DFT code. That relaxed the cell's atoms again at its volume, to 0.003 eV/Å, and found its force constants by perturbation theory, at 500 eV and Γ. They were interpolated to 4×4×4 wavevectors, with the long-ranged forces of the Born charges. A mode's diffusivity sums its couplings to the others by the heat flux, and we gave that sum's delta function a Gaussian's standard deviation of 1.1 meV, which is four spacings of the lower half of the modes. The modes have Bose–Einstein statistics, and the structure is frozen at every temperature. Anharmonicity, the long free paths of sound waves, any electrons' heat and a film's interfaces are left out.", "known_error": "It usually reads low, and it failed its check on films. For about 55 bulk oxide glasses at room temperature, it gave a median 0.8 of the measured value, and 0.65 to 1.1 for eight in ten. About a quarter of those were measured as diffusivities, which we multiplied by our own heat capacities. For 19 oxide and nitride films the median was 0.8 too, but that range was 0.5 to 1.6, and it predicted the changes between one laboratory's films no better than assuming none. In–Zn and In–Ga–Zn oxides read 0.45 to 0.75, and no oxide of Hf or Zr could be checked. Other temperatures are nearly unchecked, and the cold values can be much lower still, as Si₃N₄'s was at 100 K.", "at_300_k_w_per_m_k": 0.806, "along_x_y_and_z_at_300_k_w_per_m_k": [0.822, 0.807, 0.788], "by_temperature_w_per_m_k": {"100 K": 0.412, "150 K": 0.558, "200 K": 0.669, "250 K": 0.749, "300 K": 0.806, "400 K": 0.877, "500 K": 0.916, "600 K": 0.94}}, "dielectric_response": {"method": "Perturbation theory in r²SCAN+rVV10 by our DFT code, on a shifted 2×2×2 mesh, with the ions' part from the harmonic modes at Γ. One soft mode can dominate that part in a cell.", "known_error": "These weren't themselves checked against measurements. In 356 oxide cells both constants were a median 2% above those of a method in VASP, whose static constant erred by about 25% against measured oxides. That one was 1.6 to 1.8 times too high for five of nine films with much La or Zr, and only 0.4 to 0.6 of the four highest measured constants, those of Nb₂O₅, SrTa₂O₆, LaLuO₃ and a bismuth borate.", "electronic_dielectric_constant": 4.29, "static_dielectric_constant": 21.0, "mean_born_charges_e": {"Hf": 4.91, "La": 4.29, "O": -2.49}}, "run_times": ["r²SCAN+rVV10 relaxation, perturbation theory with a field and Allen–Feldman sums in our DFT code (100 atoms): 993 s on 16 vCPUs (AMD EPYC)."]}